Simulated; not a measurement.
{"series": "Permittivity and gap: a (hkl) superlattice of rutile TiO₂ and HfO₂, with 2 and 1 planes of cations in turn, stress-free", "what_changes": "the layers' plane", "about": "These values are gathered from the members' own records, and the series may have further members that aren't given here. A pair of members is compared in the methods that have both. The methods disagree on it if two put it in opposite orders, each by more than any stated margin, and it's otherwise too close to tell if one is within that margin. Signs are counted likewise. A percentage is null where the mean size is within the margin. Agreement between methods doesn't show that they're right.", "quantities": [{"quantity": "1000 over the static permittivity normal to the layers", "methods_and_checks": ["DFT in VASP at 0 K, in small ordered cells, from structures that the learned potential PET-MAD proposed. Each functional has its own relaxations. A ferroelectric cell's permittivity is that of one frozen domain. So a dopant or strain that makes it more polar can lower it here, and yet raise it at room temperature, by bringing the Curie point nearer. No such permittivity has a check against measurements. Of the checks against measurements that bear on such cells, r²SCAN+rVV10 passed 1 and missed 2, as the members' records say. None was of a superlattice. Undoped rutile TiO₂ is much too soft here. Its permittivity in r²SCAN+rVV10 is about 270 along a and 440 along c, against a measured 90 and 167 at room temperature, and 115 and 251 at 4 K (Samara and Peercy). So it probably turns polar too readily with strain or dopants. In PBEsol even the stress-free crystal distorts, by its vibration at (½, ½, ¼), which the real one doesn't."], "members": [{"member": "(001)", "note": "Its own record lists a doubt.", "r²SCAN+rVV10": 11.1, "PBEsol": 10.3, "LDA": 11.1}, {"member": "(100)", "note": "By formal charges, its ions' shifts give a polarisation in µC/cm² of 19.3 in r²SCAN+rVV10, 23.3 in PBEsol and 17.2 in the LDA. Its own record lists a doubt.", "r²SCAN+rVV10": 19.6, "PBEsol": 19.7, "LDA": 18.8}, {"member": "(101)", "note": "Its own record lists a doubt.", "r²SCAN+rVV10": 13.0, "PBEsol": 11.0, "LDA": 12.2}, {"member": "(110)", "note": "Its own record lists a doubt.", "r²SCAN+rVV10": 16.7, "PBEsol": 15.2, "LDA": 15.1}], "agreement": {"margin": 0.4, "all methods": {"on_each_member's_sign": {"agree": 4, "disagree": 0}, "on_each_pair's_order": {"agree": 6, "disagree": 0}}, "PBEsol against r²SCAN+rVV10": {"on_each_member's_sign": {"agree": 4, "disagree": 0}, "on_each_pair's_order": {"agree": 6, "disagree": 0}, "mean_difference": -1.05, "mean_absolute_difference_as_percent_of_the_mean_size": 7.3, "mean_absolute_difference_in_changes_between_members_as_percent_of_their_mean_size": 24.0}, "LDA against r²SCAN+rVV10": {"on_each_member's_sign": {"agree": 4, "disagree": 0}, "on_each_pair's_order": {"agree": 6, "disagree": 0}, "mean_difference": -0.8, "mean_absolute_difference_as_percent_of_the_mean_size": 5.3, "mean_absolute_difference_in_changes_between_members_as_percent_of_their_mean_size": 16.4}}}, {"quantity": "1000 over the mean static permittivity", "methods_and_checks": ["DFT in VASP at 0 K, in small ordered cells, from structures that the learned potential PET-MAD proposed. Each functional has its own relaxations. A ferroelectric cell's permittivity is that of one frozen domain. So a dopant or strain that makes it more polar can lower it here, and yet raise it at room temperature, by bringing the Curie point nearer. No such permittivity has a check against measurements. Of the checks against measurements that bear on such cells, r²SCAN+rVV10 passed 1 and missed 2, as the members' records say. None was of a superlattice. Undoped rutile TiO₂ is much too soft here. Its permittivity in r²SCAN+rVV10 is about 270 along a and 440 along c, against a measured 90 and 167 at room temperature, and 115 and 251 at 4 K (Samara and Peercy). So it probably turns polar too readily with strain or dopants. In PBEsol even the stress-free crystal distorts, by its vibration at (½, ½, ¼), which the real one doesn't."], "members": [{"member": "(001)", "note": "Its own record lists a doubt.", "r²SCAN+rVV10": 10.4, "PBEsol": 10.6, "LDA": 9.4}, {"member": "(100)", "note": "By formal charges, its ions' shifts give a polarisation in µC/cm² of 19.3 in r²SCAN+rVV10, 23.3 in PBEsol and 17.2 in the LDA. Its own record lists a doubt.", "r²SCAN+rVV10": 17.0, "PBEsol": 19.0, "LDA": 15.1}, {"member": "(101)", "note": "Its own record lists a doubt.", "r²SCAN+rVV10": 6.0, "PBEsol": 5.2, "LDA": 6.2}, {"member": "(110)", "note": "Its own record lists a doubt.", "r²SCAN+rVV10": 13.1, "PBEsol": 13.6, "LDA": 11.6}], "agreement": {"margin": 0.4, "all methods": {"on_each_member's_sign": {"agree": 4, "disagree": 0}, "on_each_pair's_order": {"agree": 6, "disagree": 0}}, "PBEsol against r²SCAN+rVV10": {"on_each_member's_sign": {"agree": 4, "disagree": 0}, "on_each_pair's_order": {"agree": 6, "disagree": 0}, "mean_difference": 0.475, "mean_absolute_difference_as_percent_of_the_mean_size": 7.5, "mean_absolute_difference_in_changes_between_members_as_percent_of_their_mean_size": 24.4}, "LDA against r²SCAN+rVV10": {"on_each_member's_sign": {"agree": 4, "disagree": 0}, "on_each_pair's_order": {"agree": 6, "disagree": 0}, "mean_difference": -1.05, "mean_absolute_difference_as_percent_of_the_mean_size": 9.9, "mean_absolute_difference_in_changes_between_members_as_percent_of_their_mean_size": 19.0}}}, {"quantity": "the permittivity between fields of ±1 MV/cm normal to the layers", "methods_and_checks": ["DFT in VASP at 0 K, in small ordered cells, from structures that the learned potential PET-MAD proposed. Each functional has its own relaxations. Of the checks against measurements that bear on such cells, r²SCAN+rVV10 passed none and missed 1, as the members' records say. None was of a superlattice."], "members": [{"member": "(001)", "note": "Its own record lists a doubt.", "r²SCAN+rVV10": 90.1, "PBEsol": 96.4, "LDA": 89.3}, {"member": "(100)", "note": "Its own record lists a doubt.", "r²SCAN+rVV10": 50.7, "PBEsol": 50.4, "LDA": 52.8}, {"member": "(101)", "note": "Its own record lists a doubt.", "r²SCAN+rVV10": 77.1, "PBEsol": 91.5, "LDA": 81.1}, {"member": "(110)", "note": "Its own record lists a doubt.", "r²SCAN+rVV10": 59.0, "PBEsol": 65.1, "LDA": 65.6}], "agreement": {"margin": 2.7, "all methods": {"on_each_member's_sign": {"agree": 4, "disagree": 0}, "on_each_pair's_order": {"agree": 6, "disagree": 0}}, "PBEsol against r²SCAN+rVV10": {"on_each_member's_sign": {"agree": 4, "disagree": 0}, "on_each_pair's_order": {"agree": 6, "disagree": 0}, "mean_difference": 6.63, "mean_absolute_difference_as_percent_of_the_mean_size": 9.8, "mean_absolute_difference_in_changes_between_members_as_percent_of_their_mean_size": 32.5}, "LDA against r²SCAN+rVV10": {"on_each_member's_sign": {"agree": 4, "disagree": 0}, "on_each_pair's_order": {"agree": 6, "disagree": 0}, "mean_difference": 2.97, "mean_absolute_difference_as_percent_of_the_mean_size": 4.9, "mean_absolute_difference_in_changes_between_members_as_percent_of_their_mean_size": 17.7}}}, {"quantity": "the gap, in eV", "methods_and_checks": ["DFT in VASP at 0 K, in small ordered cells, from structures that the learned potential PET-MAD proposed. Each functional has its own relaxations, but for the hybrids and any G₀W₀, which are on the r²SCAN+rVV10 structures. Of the checks against measurements that bear on such cells, HSE06 passed 1 and missed none, as the members' records say. None was of a superlattice."], "members": [{"member": "(001)", "note": "Its own record lists a doubt.", "r²SCAN+rVV10": 2.57, "PBEsol": 2.25, "LDA": 2.18, "HSE06": 3.8, "dielectric-dependent hybrid": 3.6}, {"member": "(100)", "note": "Its own record lists a doubt.", "r²SCAN+rVV10": 2.59, "PBEsol": 2.24, "LDA": 2.18, "HSE06": 3.78, "dielectric-dependent hybrid": 3.63}, {"member": "(101)", "note": "Its own record lists a doubt.", "r²SCAN+rVV10": 2.5, "PBEsol": 2.17, "LDA": 2.09, "HSE06": 3.71, "dielectric-dependent hybrid": 3.53}, {"member": "(110)", "note": "Its own record lists a doubt.", "r²SCAN+rVV10": 2.58, "PBEsol": 2.23, "LDA": 2.16, "HSE06": 3.8, "dielectric-dependent hybrid": 3.71}], "agreement": {"margin": 0.02, "all methods": {"on_each_member's_sign": {"agree": 4, "disagree": 0}, "on_each_pair's_order": {"agree": 3, "disagree": 0, "too_close_to_tell": 3}}, "PBEsol against r²SCAN+rVV10": {"on_each_member's_sign": {"agree": 4, "disagree": 0}, "on_each_pair's_order": {"agree": 3, "disagree": 0, "too_close_to_tell": 3}, "mean_difference": -0.337, "mean_absolute_difference_as_percent_of_the_mean_size": 13.2, "mean_absolute_difference_in_changes_between_members_as_percent_of_their_mean_size": 39.3}, "LDA against r²SCAN+rVV10": {"on_each_member's_sign": {"agree": 4, "disagree": 0}, "on_each_pair's_order": {"agree": 3, "disagree": 0, "too_close_to_tell": 3}, "mean_difference": -0.407, "mean_absolute_difference_as_percent_of_the_mean_size": 15.9, "mean_absolute_difference_in_changes_between_members_as_percent_of_their_mean_size": 32.1}, "HSE06 against r²SCAN+rVV10": {"on_each_member's_sign": {"agree": 4, "disagree": 0}, "on_each_pair's_order": {"agree": 3, "disagree": 0, "too_close_to_tell": 3}, "mean_difference": 1.21, "mean_absolute_difference_as_percent_of_the_mean_size": 47.4, "mean_absolute_difference_in_changes_between_members_as_percent_of_their_mean_size": 46.4}, "dielectric-dependent hybrid against r²SCAN+rVV10": {"on_each_member's_sign": {"agree": 4, "disagree": 0}, "on_each_pair's_order": {"agree": 3, "disagree": 0, "too_close_to_tell": 3}, "mean_difference": 1.06, "mean_absolute_difference_as_percent_of_the_mean_size": 41.3, "mean_absolute_difference_in_changes_between_members_as_percent_of_their_mean_size": 110.7}}}]}